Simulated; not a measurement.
{"property": "migration barrier of a dopant or an impurity", "host": "InGaAs2", "host_structure": "ordered zinc-blende", "guest": "Ta", "defect": "interstitial Ta", "charge": 2, "unpaired_electrons": 1, "choice_of_charge": "A rough first look in r²SCAN tried the charges +2, +1 and 0. This one was taken as the lowest of those over part of the gap. It needn't be the stable one at a given Fermi level.", "definition": "The highest point of the lowest path that was found on which the guest can travel without end in at least one direction, counted from the defect's lowest form (a form is a relaxed local minimum), at a fixed charge and spin. As for diffusion in equilibrium, the path needn't pass through that form, though a guest that starts there has to get out of it first. The guest may take a host atom's site while that atom stays beside it (within 3.3 Å for the lowest form, unless the path has a lower one, and about 4.7 Å on the way, or 0.3 Å more in the larger cell). It leaves out the energy to form the defect, and any trapping at others.", "method": "Plane-wave PAW DFT in our DFT code, on the host's r²SCAN lattice, with the supercell fixed and all atoms free. Forms were relaxed from many starts and joined by climbing-image elastic bands, in r²SCAN at 420 eV, in 64 sites with 2×2×2 k-points. The search then went on from its low forms and hops in 144 sites with one mean-value k-point. In all it took 211 relaxations and 84 bands in r²SCAN. r²SCAN's barrier is from single points on the deciding structures, at 520 eV with 2×2×2 k-points. HSE06's adds to each of those the change from r²SCAN to HSE06 in the 64-site cell, where both relaxed the forms and the bands. HSE06 had no search of its own. The number of unpaired electrons was held, and a path on which it changes could be lower. A charged cell has a uniform background, and no correction, which would nearly cancel in a barrier. There is no zero-point, thermal, spin–orbit or added dispersion term.", "known_errors": "Against measured barriers of interstitials, r²SCAN missed 13 in covalent semiconductors, mostly silicon, by 0.11 eV on average (at worst 0.75 too low); 5 of H, Li and He in TiO₂, SnO₂ and In₂O₃ by 0.42 eV on average (at worst 1.15 too low); and 10 loosely measured ones, most in nitrides, by 0.43 eV on average (at worst 1.15 too low). HSE06 did about as well. None was of a halogen or in HfO₂, ZrO₂ or Al₂O₃, and a measured barrier can include trapping or be along a harder direction. The search can miss a lower form or path. A second one, with other random starts and twice the effort, moved 3 of 97 barriers by over 0.1 eV. VASP, on the same structures, came within 0.02 eV of 18 r²SCAN barriers of closed-shell defects in hosts with a gap, on average, and 0.11 at worst.", "doubts": ["Some of these results are doubtful; see the notes after them."], "migration_barrier_eV": {"r2SCAN": 1.14, "HSE06": null}, "r2SCAN_barrier_is_for_travel": "within the (0 0 1) plane", "why_null": {"HSE06": "The runs for its lowest form or its highest saddle gave no result."}, "directions": {"about": "These are r²SCAN's as relaxed, and those by extent count from form A. Directions and planes are in the conventional cell, and stand for their equivalents, which together may span more dimensions than one path does. All but the lowest had a lighter search, and so are upper bounds.", "r2SCAN_barriers_by_extent_of_travel_eV": {"within the (0 0 1) plane": 1.13, "in all three dimensions": 1.23}, "if_it_never_rests_on_a_host_site": {"r2SCAN_barrier_eV": 1.09, "from_a_form_whose_r2SCAN_energy_is_eV": 0.04, "which_is": "Ta between the sites. Nearest to the guest are 2 As at 2.50 to 2.51 Å, 1 Ga at 2.57 Å and 2 As at 2.74 Å."}}, "path": {"about": "Structures and energies here are r²SCAN's as relaxed, before the final single points, and energies count from form A. A letter stands for all of a form's copies by symmetry, and a hop may be taken either way. Up to five of the lowest forms are listed, with those on the path. Other atoms than those named may lie well off their sites.", "forms": {"A": {"r2SCAN_energy_eV": 0.0, "is": "Ta on a site of Ga, with a displaced Ga atom 2.7 Å from it. Nearest to the guest are 4 As at 2.54 to 2.56 Å and 1 Ga at 2.66 Å."}, "B": {"r2SCAN_energy_eV": 0.04, "is": "Ta between the sites. Nearest to the guest are 2 As at 2.50 to 2.51 Å, 1 Ga at 2.57 Å and 2 As at 2.74 Å."}, "C": {"r2SCAN_energy_eV": 0.08, "is": "Ta on a site of Ga, with a displaced Ga atom 2.7 Å from it. Nearest to the guest are 4 As at 2.53 to 2.60 Å and 1 Ga at 2.67 Å."}, "D": {"r2SCAN_energy_eV": 0.24, "is": "Ta between the sites. Nearest to the guest are 1 Ga at 2.45 Å, 3 As at 2.55 to 2.64 Å and 1 Ga at 3.03 Å."}, "E": {"r2SCAN_energy_eV": 0.38, "is": "Ta between the sites. Nearest to the guest are 2 Ga at 2.68 to 2.70 Å, 5 As at 2.74 to 2.90 Å, 2 In at 2.90 to 2.91 Å and 1 As at 3.13 Å."}}, "hops": [{"hop": 1, "between": ["A", "C"], "largest_moves": "Ga by 2.6 Å", "r2SCAN_energies_along_it_eV": [0.0, 0.1, 0.34, 0.54, 0.43, 0.16, 0.09]}, {"hop": 2, "between": ["A", "D"], "largest_moves": "Ga by 2.5 Å and Ta by 1.9 Å", "r2SCAN_energies_along_it_eV": [0.0, 0.3, 1.13, 1.05, 0.87, 0.55, 0.31, 0.24], "is_the_highest": true, "its_moments_or_occupations_change_on_the_way": true}, {"hop": 3, "between": ["D", "D"], "largest_moves": "Ta by 1.0 Å", "r2SCAN_energies_along_it_eV": [0.24, 0.3, 0.36, 0.34, 0.24]}], "a_sequence_of_hops_that_repeats": [1, 1, 2, 3, 2], "at_the_highest_saddle": "Nearest to the guest are 3 As at 2.52 Å and 1 Ga at 2.63 Å."}, "other_spins_with_energies_over_this_lowest_form": [{"unpaired_electrons": 3, "lowest_form_eV": {"r2SCAN": 0.09}, "top_of_its_path_eV": {"r2SCAN": 1.25}}], "r2SCAN_as_relaxed_by_sites_in_the_supercell_eV": {"64": 1.13, "144": 1.13, "64, for the larger cell's form and saddle": 1.13}, "structures": {"about": "The cells are the host's r²SCAN ones. The atoms are those within 4.5 Å of the guest, in Å from it, as r²SCAN relaxed them. The saddle needn't lie beside the lowest form.", "space_group": "P-4m2 (115)", "conventional_cell_ang": [[4.153, 0.0, 0.0], [0.0, 4.153, 0.0], [0.0, 0.0, 5.924]], "supercell_ang": [[12.458, 0.0, 11.847], [0.0, 12.458, 11.847], [0.0, -12.458, 11.847]], "lowest_form": ["Ta 0.00 0.00 0.00", "As 0.00 2.08 1.46", "As 0.00 -2.19 1.32", "As 2.19 -0.07 -1.33", "As -2.19 -0.07 -1.33", "Ga 0.00 2.16 -1.55", "In -2.09 -2.20 -2.93", "In 2.13 1.98 3.05", "In 2.09 -2.20 -2.93", "In -2.13 1.99 3.06", "In -2.08 -2.17 2.98", "In 2.08 -2.17 2.98", "Ga 4.25 -0.12 0.06", "Ga -4.25 -0.11 0.06", "Ga 0.00 4.28 0.23", "Ga 0.00 -4.31 0.02", "In 2.37 1.95 -3.08", "In -2.38 1.95 -3.08"], "highest_saddle": ["Ta 0.00 0.00 0.00", "As 0.00 -1.49 2.03", "As -2.33 0.60 -0.77", "As 2.33 0.60 -0.77", "Ga 0.01 2.61 -0.35", "As 0.00 2.69 2.17", "In 2.06 -1.59 -2.30", "In -2.07 -1.59 -2.30", "Ga 0.00 -3.63 0.67", "As 0.00 -1.53 -3.91", "In -2.21 2.65 -2.46", "In 2.21 2.65 -2.46", "As 2.08 -3.64 -0.68", "As -2.08 -3.64 -0.68", "Ga 4.33 0.49 0.73", "Ga -4.33 0.49 0.73", "In 2.12 -1.52 3.65", "In -2.13 -1.52 3.65"]}, "notes_on_the_results": {"doubts": ["The search reached its limit of time before it had tried every likely hop, so a lower path is likelier than usual."]}, "warnings_in_any_run_including_those_set_aside": {"cutoff_below_recommended": "The cutoff of 420 eV is below the recommended 500 eV.", "changed_orbitals": "An atom's p, d or f electrons moved to other orbitals or atoms between two SCF runs.", "lost_moment": "An atom or the cell lost its initial magnetic moment.", "changed_spin": "The magnetic moment of an atom or the cell changed by 0.5 Bohr magnetons between two SCF runs.", "neb_electronic_states": "The barrier may be based on energies from two different electronic states.", "barrier_in_doubt": "The path is highest at an end point, so it has no barrier, to the accuracy of force_tolerance.", "neb_end_point": "The last end point is at least 0.410 eV higher than another geometry on the same side of the energy maximum, so the barrier from this end point is underestimated."}, "run_times": ["a first look at one charge, with several r²SCAN relaxations side by side, in our DFT code (65 atoms): 3,850 s on 16 vCPUs (AMD EPYC).", "a stretch of the search, which is many r²SCAN relaxations and elastic bands, in our DFT code, 16 runs (65 to 145 atoms): 684 to 9,058 s each on 32 vCPUs (AMD EPYC).", "r²SCAN single point, in our DFT code, 6 runs (65 atoms): 80 to 132 s each on 16 vCPUs (AMD EPYC).", "r²SCAN single point, at the higher cutoff and on the finer mesh, in our DFT code, 8 runs (145 atoms): 630 to 786 s each on 16 vCPUs (AMD EPYC).", "relaxations in r²SCAN and then in HSE06, in our DFT code, 4 runs (65 atoms): 1,087 to 1,406 s each on 16 vCPUs (AMD EPYC).", "elastic bands in r²SCAN and then in HSE06, with their ends' relaxations, in our DFT code, 8 runs (65 atoms): 1,641 to 6,493 s each on 32 vCPUs (AMD EPYC, Intel Xeon).", "HSE06 single point, in our DFT code (65 atoms): 903 s on 16 vCPUs (AMD EPYC)."]}